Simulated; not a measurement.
{"formula": "PdGe", "space_group": "Pnma", "property": "the formation energy and the cohesive energy", "method": {"name": "the RPA on formation and cohesion, starting from the crystal as relaxed in r²SCAN", "program": "VASP 6.6.1", "as_run": ["VASP calculated the energy by the RPA, with exact exchange, on r²SCAN's orbitals, for the structure that r²SCAN relaxed, and moved no atom."], "by_quantity": ["formation energy, cohesive energy: RPA"], "in_general": "Exact exchange plus correlation in the random-phase approximation (RPA), on r²SCAN's orbitals, for the relaxed crystal, its elements and most free atoms, without vibrations. It takes metals and magnets. In our tests it missed 41 measured formation enthalpies by 0.05 eV per atom on average, and r²SCAN by 0.07. Twelve light insulators' cohesive energies were 0.1 to 0.4 eV per atom below the measurements in Goldzak et al. (2022). VASP gives the exchange and correlation energies. In a second check, our DFT code repeats them for the crystal and most elements, but no free atom. Our own scripts combine and extrapolate runs with several cutoffs, k-meshes, boxes and frozen cores.", "caveats": ["The error is judged from the changes with the k-mesh and from tests against a second program. The cohesive energy's error also has an allowance for the free atoms, which is largest, and partly a guess, for an open d shell. Both errors leave out the RPA's own error.", "The RPA's orbitals, r²SCAN's and not PBEsol's, were chosen here partly because they matched measured energies and volumes slightly better, in tests that may have included this crystal."]}, "notes": ["VASP calculated the energy by the RPA, with exact exchange, on r²SCAN's orbitals, for the structure that r²SCAN relaxed, and moved no atom.", "The exact exchange has a correction for the frozen outer core of Ge, from separate runs with and without those shells in the valence.", "The error is judged from the changes with the k-mesh and from tests against a second program. The cohesive energy's error also has an allowance for the free atoms, which is largest, and partly a guess, for an open d shell. Both errors leave out the RPA's own error. Between two forms of one formula the elements cancel, which usually leaves an error of 0.01 to 0.025 eV per atom. The calculations went as far as 54 k-points for PdGe, with reduced cutoffs on the finest mesh."], "values": {"formation_energy_by_the_RPA_in_eV_per_atom": -0.43, "cohesive_energy_by_the_RPA_in_eV_per_atom": 4.15}, "structure": {"cell": {"a": 5.764, "b": 3.572, "c": 6.27}, "sites": [["Pd", "4c", 0.0032, 0.25, 0.191], ["Ge", "4c", 0.1853, 0.25, 0.5786]], "relaxed_in": "r²SCAN", "starting_structure": "a measured one from the Crystallography Open Database"}, "notes_on_the_results": {"notes": ["Formation energy by the RPA: −0.43 ± 0.03 eV per atom, from fcc Pd (space group Fm-3m) and Ge (space group Fd-3m), whose energies were found beforehand. Solid Pd and Ge are as r²SCAN+rVV10 relaxed them.", "r²SCAN itself gives a formation energy of −0.418 eV per atom. From the RPA's forms of the elements, without the false moments that it gives metallic Pd, it would give about −0.42.", "Cohesive energy by the RPA: 4.15 ± 0.08 eV per atom, from free atoms, without zero-point motion. For comparison, it gives 3.57 for fcc Pd and 3.87 for Ge, in eV per atom.", "r²SCAN itself gives a cohesive energy of 4.41 eV per atom."], "on_the_method": {"uncertainty_of_the_calculation": {"formation energy": "0.03 eV per atom", "cohesive energy": "0.08 eV per atom"}}}, "run_times": {"this_calculation": ["Choice of k-meshes: 1 s on 4 vCPUs (Intel Xeon).", "VASP, r²SCAN ground state (8 atoms, 2,592 k-points): 12 min on 16 vCPUs (Intel Xeon).", "VASP, RPA@r²SCAN total energy with its ground state (8 atoms, 12 k-points, 460 eV cutoff, all bands, 307 eV response cutoff): 1.8 h on 32 vCPUs (AMD EPYC).", "VASP, EXX@r²SCAN energy with its ground state, 2 runs (8 atoms, 12 k-points): 64 s to 3.0 min each on 16 vCPUs (Intel Xeon).", "VASP, RPA@r²SCAN total energy at reduced cutoffs with its ground state (8 atoms, 12 k-points, 380 eV cutoff, bands to 219 eV, 149 eV response cutoff): 8.1 min on 16 vCPUs (Intel Xeon).", "VASP, RPA@r²SCAN total energy at reduced cutoffs with its ground state, 2 runs (8 atoms, 380 eV cutoff, bands to 219 eV, 149 eV response cutoff): 11 min (24 k-points) and 30 min (54 k-points) on 32 vCPUs (AMD EPYC).", "Together these used 85 vCPU-hours."]}}